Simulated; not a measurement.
{"formula": "Ru3RhAl4", "space_group": "I4/mmm", "property": "relaxed structure and formation energy", "method": {"name": "r²SCAN", "program": "dft", "known_error": "On alloys and other crystals with few anions or none in our tests, it missed measured formation enthalpies by 0.05 eV per atom and volumes by 1.5% on average. Its competing phases and elements may have used any of our builds. Put on one zero, their energies agreed within 0.13 meV per atom in nine of ten, but about one magnetic run in fifty ended in another state."}, "notes": ["A learned potential took the relaxation's first steps, and DFT finished it. No distortion of lower symmetry was looked for, except any that an order of spins or orbitals brings, so the crystal may be unstable against one.", "The hull is built from a list of measured and predicted phases of these elements, in the same method. Most of those were relaxed by a learned potential and then loosely by DFT, which in a few left the potential's cell as it was.", "In our tests the cohesive energies of 22 transition metals missed by 0.4 eV per atom on average, and a compound carries its elements' errors in proportion.", "The states at the Fermi level are averaged over about 0.1 eV.", "A label such as Ru1 counts that element's sites, in the structure's order.", "The formation energy is relative to hcp Ru, fcc Rh and fcc Al.", "Our list of phases has no other structure of this formula, so none was compared."], "structure": {"cell": {"a": 4.21, "c": 11.943}, "sites": [["Ru", "2a", 0, 0, 0], ["Ru", "4e", 0, 0, 0.2493], ["Rh", "2b", 0, 0, 0.5], ["Al", "8g", 0, 0.5, 0.1254]], "relaxed_in": "r²SCAN", "before_relaxation": {"source": "a guess, made by putting other elements into another crystal's structure, and relaxing or resizing it with learned potentials", "space_group": "I4/mmm", "cell": {"a": 4.213, "c": 11.943}, "sites": [["Ru", "2a", 0, 0, 0], ["Ru", "4e", 0, 0, 0.2494], ["Rh", "2b", 0, 0, 0.5], ["Al", "8g", 0, 0.5, 0.1262]]}}, "values": {"formation_energy_eV_per_atom": -0.851, "energy_above_hull_meV_per_atom": 3, "cohesive_energy_eV_per_atom": 5.69, "band_gap_eV": 0.0, "states_at_fermi_level_per_eV_per_atom": 0.54, "unenhanced_sommerfeld_coefficient_mJ_per_K2_per_mol_of_atoms": 1.28, "density_g_per_cm3": 8.07, "volume_Å3_per_atom": 13.23, "magnetic_order": "none", "dimensions_of_bonding": 3, "is_polar": false, "nearest_neighbours_Å": {"Ru–Al": 2.57, "Rh–Al": 2.58}, "neighbours": {"Ru1": "8 Al at 2.58 Å, 4 Rh at 2.98 Å and 2 Ru at 2.98 Å", "Ru2": "8 Al (4 at 2.57 and 4 at 2.58 Å), 5 Ru at 2.98 Å and 1 Rh at 2.99 Å", "Rh": "8 Al at 2.58 Å and 6 Ru (4 at 2.98 and 2 at 2.99 Å)", "Al": "6 Ru (2 at 2.57 and 4 at 2.58 Å), 2 Rh at 2.58 Å and 6 Al (5 at 2.98 and 1 at 3.00 Å)"}, "lowest_mixture_of_other_formulas": [{"formula": "RuAl", "space_group": "Pm-3m", "share_of_atoms": 0.5, "formation_energy_eV_per_atom": -0.712, "structure_is_from": "the Materials Project"}, {"formula": "RuRhAl2", "space_group": "Fm-3m", "share_of_atoms": 0.5, "formation_energy_eV_per_atom": -0.995, "structure_is_from": "the Materials Project"}], "energy_above_that_mixture_meV_per_atom": 3}, "notes_on_the_results": {"notes": ["The relaxed crystal is itself among the listed phases, one built by analogy with a form of RhIr₃Al₄.", "No lower state came from starting with parallel or opposed spins."]}, "run_times": {"relaxation_and_ground_state": ["The learned potential PET-MAD, first guess at the structure, which DFT may not use (8 atoms): 8 s on 4 vCPUs (AMD EPYC).", "r²SCAN single point, 9 runs: from 5 s (8 atoms, 288 k-points, light settings) to 19 s (16 atoms, 144 k-points, spin-polarised, light settings) on 4 vCPUs (AMD EPYC), summing to 1.7 min.", "r²SCAN single point, 2 runs (16 atoms, 144 k-points, spin-polarised, light settings): 8 to 11 s each on 16 vCPUs (AMD EPYC).", "r²SCAN relaxation (8 atoms, 400 k-points, 4 steps): 11 s on 4 vCPUs (AMD EPYC).", "r²SCAN relaxation (8 atoms, 864 k-points, 4 steps): 9 s on 16 vCPUs (AMD EPYC).", "r²SCAN single point with band energies (8 atoms, 400 k-points, bands at 184 k-points): 16 s on 4 vCPUs (AMD EPYC).", "Together these used 17 vCPU-minutes."]}}